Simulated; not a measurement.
{"formula": "AmBO3", "space_group": "Pnma", "property": "band gap", "method": {"name": "HSE06, without phonons or spin–orbit coupling", "program": "our DFT code", "known_error": "We have no test on such magnets, and in our tests on four magnetic dioxides of actinides HSE06 missed the measured gap by 0.3 eV on average."}, "notes": ["With americium this gap may depend on the code: in our one test, of its diiodide, VASP's was 0.4 eV narrower than our DFT code's.", "HSE06's band edges were sought on its k-mesh, at points where the ground state's bands lie at or near their edges, and where its own levels pointed to a narrower gap. So a place that symmetry doesn't fix is usually taken from those bands, and is only rough.", "HSE06 with spin–orbit coupling isn't set up here for magnets.", "Spin–orbit coupling, which is left out, splits a partly filled f shell, and may change this gap markedly.", "Coordinates of k are in the reciprocal axes of the conventional cell.", "The remaining notes are on the crystal's structure and ground state.", "Nearly all the compounds of Am from which the hull is built are copies of like elements' compounds, so a missing competing phase is likelier than usual.", "A partly filled 5f shell has several states in r²SCAN, and a calculation can end in one that is up to 0.1 eV per atom above the lowest, with another gap and another ranking of the magnetic orders. In our tests against measurement, r²SCAN bound trivalent americium too weakly, by about 0.8 eV for each Am atom, and tetravalent by 0.4. So it can make americium divalent where it really isn't.", "The ground state's moments on americium are the spins alone, without the orbital moments that spin–orbit coupling brings. In trivalent americium, the usual kind, the orbital moment cancels the spin, so americium may really have no moment.", "r²SCAN puts the filled 5f levels of americium too high and the empty ones too low, so the real gap may be much wider than r²SCAN's, as it was by 1.5 to 2 eV in our tests of three dioxides.", "The ground state's two gaps alone don't show whether spin–orbit coupling has inverted the bands.", "r²SCAN can choose the wrong magnetic order, or give one to a crystal that really has none."], "values": {"band_gap_eV": 3.4, "gap_type": "indirect", "valence_top_at": "zone-boundary point k = (0.5, 0, 0)", "conduction_bottom_at": "near k = (0.5, 0.34, 0)", "least_direct_gap_eV": 3.46, "least_direct_gap_at": "zone-boundary point k = (0.5, 0, 0)", "band_gap_with_spin_orbit_eV": null}, "structure": {"cell": {"a": 5.759, "b": 5.053, "c": 7.987}, "sites": [["Am", "4c", 0.2408, 0.25, 0.0861], ["B", "4c", 0.087, 0.25, 0.7369], ["O", "4c", 0.0997, 0.25, 0.5674], ["O", "8d", 0.0935, 0.0164, 0.825]], "relaxed_in": "r²SCAN", "starting_structure": "a guess, made by putting other elements into another crystal's structure, with its cell estimated from like compounds, by learned potentials and a fit to DFT's volumes"}, "ground_state": {"method": "r²SCAN", "program": "our DFT code", "energy_above_hull_meV_per_atom": 22, "band_gap_eV": 0.76, "band_gap_with_spin_orbit_eV": 0.42, "magnetic_order": "antiferromagnetic"}, "notes_on_the_results": {"notes": ["The remaining notes are on the crystal's structure and ground state.", "The crystal lies 22 meV per atom above another structure of this formula, one built by analogy with a form of YBO₃, in space group Cmcm."]}, "run_times": {"this_property": ["Our DFT code, HSE06 single point with band energies, 2 runs (20 atoms, 36 k-points, bands at 10 k-points, spin-polarised): 7.8 to 9.1 min each on 16 vCPUs (Intel Xeon).", "Our DFT code, PBEsol+U single point, 2 runs (20 atoms, 12 k-points, spin-polarised): 15 to 27 s each on 4 vCPUs (Intel Xeon).", "Our DFT code, PBEsol+U search for the lowest filling of the orbitals (20 atoms, 12 k-points, spin-polarised, light settings): 1.8 min on 4 vCPUs (Intel Xeon).", "Together these used 4.7 vCPU-hours."]}}